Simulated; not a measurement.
{"formula": "GeSi", "space_group": "F-43m", "property": "a dopant's or impurity's charge states, levels and formation energy", "of": {"defect": "interstitial Pd"}, "series": ["Guests between the atoms in GeSi (F-43m)", "Pd between the atoms in different crystals"], "results": {"r²SCAN": {"method": {"name": "r²SCAN supercell at one k-point, searched from several starting structures in PBEsol, corrected for its size, and set against HSE06's band edges, with the energies of the states that are stable or nearly so from a larger supercell of 128 atoms at four k-points", "program": "VASP 6.6.1 for the supercells and the alignment of the band edges, and our DFT code for the host's permittivities, gap in HSE06 and competing phases, with our own scripts for the search, the relaxations and the size correction", "known_error": "As it's run here, against 10 measured levels of interstitials (all in Si or Ge), this method was 0.08 eV off on average, or 7% of the gap (18% at worst), where guessing mid-gap is 27% off. Any that it didn't find in the gap (2) count as at its edge. That passed our mark. As it's run here, against 33 measured levels of 4d and 5d metals on a site (21 in Si or Ge), this method was 0.18 eV off on average, or 14% of the gap (35% at worst), and mostly too high, where guessing mid-gap is 26% off. Any that it didn't find in the gap (5) count as at its edge. That passed our mark. The tests of the method as it's run here weren't blind: the calculation, and our rules for which values count, were refined after results on those cases had been seen, though nothing was fitted to them. Formation energies were checked only for 8 interstitial 3d metals in Si, and were 0.43 eV (16%) from measured ones on average, and mostly too low.", "formation_energies": "They are VASP's, all lowered by 0.04 eV, which is our DFT code's difference from it on single points at a charge of 0, each with its own elements. That is because VASP's PAW files here are lighter."}, "values": {"host_band_gap_in_HSE06_eV": 1.09, "stable_charges": [0], "further_charges_may_be_stable": true, "transition_levels": [], "formation_energy_with_fermi_level_at_valence_band_top_eV": {"+2": 2.31, "+1": 2.1, "0": 1.98}, "formation_energy_with_fermi_level_in_mid_gap_eV": 1.98, "growth_for_these_energies": {"favours_the_defect": "most", "chemical_potentials_from_elements_at_0_K_eV": {"Pd": -1.02}, "in_equilibrium_with": ["the phases into which the crystal would decompose, in its place", "elemental Si", "solid Pd₂Si from the Materials Project"]}}, "bader_charges": {"method": "Bader's partition of r²SCAN's density in our DFT code, on VASP's structures and spins, in units of e. They are usually much smaller than formal charges.", "by_the_cell's_charge": {"0": {"guest": -0.45, "nearest_neighbours": [{"element": "Ge", "count": 3, "mean_charge": -0.31, "in_the_perfect_crystal": -0.34}, {"element": "Si", "count": 4, "mean_charge": 0.33, "in_the_perfect_crystal": 0.34}]}}}, "second_code": {"method": "Our DFT code repeated the stable states in r²SCAN as single points on VASP's structures and spins, with its own PAW files and its own energies of the elements. It then searched each for a lower electronic state, with the spin free and the atoms held. The structures, the band edges, any change in a larger supercell and any hydrogen-like estimate are taken from the first calculation, so those aren't checked.", "formation_energy_from_the_elements_in_mid_gap": {"VASP_eV": 0.99, "dft_eV": 0.95, "difference_as_percent": -4.3}, "search_by_charge": {"0": "It found no state more than 0.05 eV lower."}}}, "HSE06": {"method": {"name": "HSE06 supercell at one k-point, with the atoms relaxed from where r²SCAN left them after a search in PBEsol, and corrected for its size, with r²SCAN's changes of energy in a larger supercell of 128 atoms at four k-points", "program": "Our DFT code, after the semilocal runs in VASP 6.6.1, with our own scripts for the search, the relaxations and the size correction", "known_error": "As it's run here, against 9 measured levels of interstitials (all in Si or Ge), this method was 0.13 eV off on average, or 12% of the gap (28% at worst), where guessing mid-gap is 26% off. Any that it didn't find in the gap (2) count as at its edge. That missed our pass mark, since it lacked over a fifth of the levels. It gave no value for 1 more. As it's run here, against 33 measured levels of 4d and 5d metals on a site (21 in Si or Ge), this method was 0.12 eV off on average, or 10% of the gap (32% at worst), and mostly too high, where guessing mid-gap is 26% off. Any that it didn't find in the gap (6) count as at its edge. That passed our mark. The tests of the method as it's run here weren't blind: the calculation, and our rules for which values count, were refined after results on those cases had been seen, though nothing was fitted to them."}, "values": {"host_band_gap_eV": 1.09, "stable_charges": [0], "further_charges_may_be_stable": true, "transition_levels": []}}, "DD-RSH-CAM": {"method": {"name": "DD-RSH-CAM supercell at one k-point, with the atoms relaxed from where r²SCAN left them after a search in PBEsol, and corrected for its size, with r²SCAN's changes of energy in a larger supercell of 128 atoms at four k-points", "program": "Our DFT code, after the semilocal runs in VASP 6.6.1, with our own scripts for the search, the relaxations and the size correction", "known_error": "As it's run here, against 9 measured levels of interstitials (all in Si or Ge), this method was 0.23 eV off on average, or 20% of the gap (54% at worst), and mostly too high, where guessing mid-gap is 26% off. Any that it didn't find in the gap (2) count as at its edge. That missed our pass mark, since it lacked over a fifth of the levels. It gave no value for 1 more. As it's run here, against 31 measured levels of 4d and 5d metals on a site (21 in Si or Ge), this method was 0.17 eV off on average, or 13% of the gap (32% at worst), and mostly too high, where guessing mid-gap is 25% off. Any that it didn't find in the gap (6) count as at its edge. That passed our mark. It gave no value for 2 more. The tests of the method as it's run here weren't blind: the calculation, and our rules for which values count, were refined after results on those cases had been seen, though nothing was fitted to them."}, "values": {"host_band_gap_eV": 1.01, "stable_charges": [0], "further_charges_may_be_stable": true, "transition_levels": []}}}, "agreement": "The functionals r²SCAN, HSE06 and DD-RSH-CAM agree that this defect stays neutral, with no donor or acceptor level. Further charges may be stable in each. These results aren't independent: the hybrids start from r²SCAN's structures and spins, or from each other's, and try no other charge, and r²SCAN takes HSE06's band edges.", "formation_energy_from_the_elements_in_mid_gap": {"about": "The guest comes from its element at 0 K, and any atom that it replaces returns to its own, so no compound limits their chemical potentials. The Fermi level is in the middle of HSE06's gap, and each method has its own lowest charge there. The elements have r²SCAN's structures and magnetic orders in each method, but for weak moments and moves worth under 0.05 eV, and any change that r²SCAN found in a larger supercell is added in each. Unless it's noted otherwise, the r²SCAN and rev-vdW-DF2 values are VASP's, shifted by our DFT code's difference from it on single points in r²SCAN. The HSE06 value comes from the same code and supercells as its levels, with no dispersion forces. The rev-vdW-DF2 value comes from single points in VASP on r²SCAN's structures and spins, at each charge within 0.5 eV of the lowest in r²SCAN. HSE06's and rev-vdW-DF2's formation energies haven't been checked against measurements. HSE06's value rests on elemental Pd, and a hybrid is poorly suited to a metal with partly filled d bands.", "r²SCAN": {"program": "VASP, shifted towards our DFT code", "charge": 0, "energy_eV": 0.95}, "HSE06": {"program": "our DFT code", "charge": 0, "energy_eV": 0.58, "by_charge_with_fermi_level_at_valence_band_top_eV": {"0": 0.58}}, "rev-vdW-DF2": {"program": "VASP, shifted towards our DFT code", "charge": 0, "energy_eV": 0.96}, "agreement": {"on_the_sign": "they agree", "spread_eV": 0.38, "spread_as_percent_of_the_mean_size": 46}}, "explaining_quantities": {"about": "These are for the first supercell, and the charges that came out stable, except those whose energy is only an estimate. Each functional relaxes from the last one's structure, and stops once it's predicted to gain under 8 meV more (16 in r²SCAN, after its first step), so distances may be a few hundredths of an Å off its own minimum, or still the last one's. One k-point can split bonds that should be equal, by as much as 6% for a soft centre in a narrow gap, and so a splitting of that size doesn't show a real distortion. A guest's move off its site may be false too. Orbitals are Kohn–Sham ones at the supercell's one k-point, which misses the band edges, and count from that functional's own valence-band top with no correction for the cell's charge, so they aren't transition levels. The nearest atoms needn't all be bonded.", "host_band_edges_on_r²SCAN's_structure_with_the_mean_potentials_aligned": {"r²SCAN": {"valence_band_top_eV": 0.0, "conduction_band_bottom_eV": 0.78}, "HSE06": {"valence_band_top_eV": -0.21, "conduction_band_bottom_eV": 0.89}}, "host_static_permittivity_in_r²SCAN_principal_values": [13.0, 13.0, 13.0], "r²SCAN": {"moments_and_shares": "within VASP's atomic spheres", "by_charge": {"0": {"no_atom_moved_in_this_functional": true, "nearest_atoms_Å": {"Si": [2.41, 2.42, 2.43, 2.7], "Ge": [2.61, 2.62, 2.64]}, "largest_move_of_a_host_atom_Å": 0.13, "the_cell's_moment_μB": 0, "highest_filled_orbital": {"eV": -0.13, "percent_on_the_guest": 6}, "lowest_empty_orbital": {"eV": 1.15, "percent_on_the_guest": 15}}}}, "HSE06": {"moments_and_shares": "Hirshfeld's and Voronoi's, in our DFT code", "by_charge": {"0": {"no_atom_moved_in_this_functional": true, "nearest_atoms_Å": {"Si": [2.41, 2.42, 2.43, 2.7], "Ge": [2.61, 2.62, 2.64]}, "largest_move_of_a_host_atom_Å": 0.13, "the_cell's_moment_μB": 0, "highest_filled_orbital": {"eV": -0.2, "percent_on_the_guest": 3}, "lowest_empty_orbital": {"eV": 1.51, "percent_on_the_guest": 4}}}}, "DD-RSH-CAM": {"moments_and_shares": "Hirshfeld's and Voronoi's, in our DFT code", "by_charge": {"0": {"no_atom_moved_in_this_functional": true, "nearest_atoms_Å": {"Si": [2.41, 2.42, 2.43, 2.7], "Ge": [2.61, 2.62, 2.64]}, "largest_move_of_a_host_atom_Å": 0.13, "the_cell's_moment_μB": 0, "highest_filled_orbital": {"eV": -0.19, "percent_on_the_guest": 2}, "lowest_empty_orbital": {"eV": 1.42, "percent_on_the_guest": 3}}}}}, "structure": {"host": {"relaxed_in": "r²SCAN", "relaxed_by": "our DFT code", "cell": {"a": 5.547}, "sites": [["Ge", "4a", 0, 0, 0], ["Si", "4c", 0.25, 0.25, 0.25]], "starting_structure": "a calculated one from the Materials Project"}, "defect_in_r²SCAN": {"supercell_vectors_Å": [[-8.32, 0.0, 8.32], [0.0, 8.32, 8.32], [-8.32, 8.32, 0.0]], "the_16_nearest_atoms_from_the_guest_by_charge_Å": {"0": [["Si", 1.23, -1.21, 1.68], ["Si", -1.69, -1.2, -1.24], ["Si", 1.22, 1.69, -1.24], ["Ge", -0.23, -2.59, 0.22], ["Ge", 2.6, 0.24, 0.24], ["Ge", -0.25, 0.24, -2.62], ["Si", -1.56, 1.57, 1.54], ["Ge", -0.19, 0.2, 3.03], ["Ge", -0.19, 3.04, 0.17], ["Ge", -3.04, 0.2, 0.18], ["Si", 1.16, -3.92, -1.17], ["Si", 3.93, -1.15, -1.17], ["Si", 1.15, -1.15, -3.95], ["Ge", 2.53, -2.53, -2.55], ["Si", -1.63, -3.92, 1.61], ["Si", 3.94, 1.65, 1.62]]}}}, "notes": {"on all the methods": ["Charges from +4 to 0 were calculated, in a supercell of 54 atoms whose images lie 11.8 Å apart. There, at one mean-value k-point, away from Γ, VASP relaxed 62 defect structures with PBEsol, and then, with r²SCAN, the best at each charge that the defect held. A relaxation stops, often at its first step in the second functional, once it is predicted to gain under 4 meV more in the first or 8 meV in the second (16 after its first step), and that gain is counted. One that runs out of steps may have up to 50 meV left. The size correction (after Kumagai and Oba) uses a static permittivity of 13.0. Of the structures in PBEsol, 36 began from random places, at charges of +2, +1 and 0, and twelve of these came to no usable end. Where PBEsol left other forms near the best there, the lowest few were relaxed in r²SCAN too. Last, three in PBEsol began from the best structure of a nearby charge. That stage found no clearly lower state that is counted. Since the first supercell's size can decide between close structures, one more of them, at a charge of 0, was relaxed in r²SCAN in a larger one too. No clearly lower state came of that.", "At a charge of 0, it has 4 Si at 2.41 to 2.70 Å and 3 Ge at 2.61 to 2.64 Å.", "Only its likeliest places and some random ones were calculated, so a lower one may have been missed.", "A guest that takes a host atom's site, and leaves that atom between the others, can count as this defect too, but the search often misses such forms. The values aren't compared with those of the two as separate defects, which may cost less.", "Only the nearest neighbours are listed, so longer bonds may be left out.", "Every value leaves out spin–orbit coupling, which in r²SCAN narrows the host's gap by 0.06 eV (7%).", "The host was relaxed with its symmetry kept. On a coarser k-mesh that both codes took, VASP's gap with the supercell's PAW files differs from our DFT code's in HSE06 by +0.009 eV (+0.9%), and in DD-RSH-CAM by +0.058 eV (+5.8%). The conduction-band bottom is set by our DFT code's gap, so depths below it from VASP's cells would change by as much against VASP's own.", "DD-RSH-CAM's share of exact exchange comes from the electronic permittivity in r²SCAN, and wasn't made self-consistent. Fitted to the screening in the random-phase approximation on r²SCAN's bands, its inverse range is 1.22 Å⁻¹.", "The search can still miss a lower structure. In 91 settled defects of a random sample, twelve further random starting structures at each charge that they held lowered the least energy at some Fermi level by over 0.1 eV in 11, in r²SCAN's first supercell. The median of those falls was 0.4 eV (17% of the gap), and the largest 1.9 eV. Counting unstable charges too, 27 of 424 states fell by over 0.1 eV. This record's values include no such further random structures.", "To scale any error here, 0.1 eV is 9.1% of this crystal's gap in HSE06. The tests and other runs of ours that the methods' notes cite mostly used earlier builds of the programs."], "on r²SCAN": ["Aligned by the mean electrostatic potential, HSE06's valence-band top lies 0.21 eV below r²SCAN's, and its conduction-band bottom 0.11 eV above r²SCAN's, whose gap is 0.78 eV with the supercell's settings. Unless it is said below, a deep level stays put while those edges move, so its depth changes by that edge's shift.", "With r²SCAN, VASP also relaxed the states that are stable or nearly so in a larger supercell, of 128 atoms whose images lie 15.7 Å apart, and corrected them likewise. That changed their energies by +0.02 eV at +1 and +0.05 eV at 0. In that cell they and the perfect crystal were last relaxed with four k-points in place of one, which by itself changed their energies by up to 0.03 eV, except that a state with a trapped or a widely spread carrier kept one, and takes that change from a state without it. The results include those changes, while the structures are the first cell's. Any other charge takes the change of the nearest one that was repeated. Counting from the valence-band top, the first cell alone gave no level in the gap.", "The defect is neutral at every Fermi level, with no level in the gap. No positive state was found to be stable in the gap (though the crossing (+1/0) lies only 0.12 eV inside the valence band).", "These energies put the crystal 14 meV per atom above its competing phases of other formulas, which is within the functional's error, so it is taken as level with them, which narrows the chemical potentials' range or fixes them. From its element at 0 K, whatever else that would form, it costs 1.02 eV less.", "Where Pd has a partly filled d or f shell, its levels are less sure, since r²SCAN misplaces such a shell. No run was made at a negative charge, since the search stops where PBEsol shows no level of the defect's own for more electrons, so such a state isn't ruled out. At a charge of +1 the defect misses being stable only because an empty level with a wide orbital is taken to move with the valence-band top. If that level is really the defect's own, the defect may turn positive in the gap after all.", "With the Fermi level at the valence-band top, the formation energy is 4.60 eV at a charge of +4 and 3.34 eV at +3. By these runs those charges are never stable, and in a larger cell the defect may not keep them.", "At a charge of +2 and +1, where it isn't stable, the last carriers may be the band's own, which only so small a cell holds near the defect.", "The chemical potentials rest on energies at 0 K in r²SCAN, by our DFT code, of the elements, the host and any competing phases, each relaxed within its symmetry and searched for lower magnetic states in small cells. Those phases were picked from lists of known and predicted crystals by earlier calculations and learned potentials' estimates, so one may have been missed. Unmeasured cells that seem to be only the host with a little of the guest weren't counted."], "on HSE06": ["Our DFT code then relaxed the perfect cell and five of the defect's structures in HSE06, on the same lattice. The perfect cell's atoms hardly moved. The valence-band top is the perfect cell's highest level, moved by HSE06's step from its k-point to the true top, and the gap of 1.1 eV is HSE06's by our DFT code.", "At each structure's end our DFT code searched for a lower electronic state, with the net spin free. The atoms were held in that search, so it can miss a state that is lower only once they have moved. For the states that count it found none more than 0.03 eV lower.", "With r²SCAN, VASP also relaxed the states that are stable or nearly so in a larger supercell, of 128 atoms whose images lie 15.7 Å apart, and corrected them likewise. That changed their energies by +0.02 eV at +1 and +0.05 eV at 0. In that cell they and the perfect crystal were last relaxed with four k-points in place of one, which by itself changed their energies by up to 0.03 eV, except that a state with a trapped or a widely spread carrier kept one, and takes that change from a state without it. HSE06 wasn't run in that cell, and its energies at those charges are given the same changes. Any other charge takes the change of the nearest one that was repeated.", "The defect is neutral at every Fermi level, with no level found in the gap. No positive state was found to be stable in the gap (though the crossing (+1/0) lies only 0.08 eV inside the valence band). No negative state was found to be stable in the gap.", "Counting from the valence-band top, the study from r²SCAN's energies, in the same gap, has no level in the gap.", "At a charge of +2 it can rearrange, but the best such structure that was found misses being stable by 0.22 eV where it comes nearest: it has 3 Si at 2.39 Å and 3 Ge at 2.48 to 2.56 Å.", "The defect's own relaxation in HSE06 gained 0.03 eV at +4, 0.01 eV at +3, 0.06 eV at +2, 0.01 eV at +1 and 0.00 eV at 0.", "Where Pd has a partly filled d or f shell, its levels are less sure, since its starting structures and spins come from semilocal functionals, and a hybrid too can misplace such a shell. No run was made at a negative charge, since the search stops where PBEsol shows no level of the defect's own for more electrons, so such a state isn't ruled out."], "on DD-RSH-CAM": ["Our DFT code then relaxed the perfect cell and five of the defect's structures in DD-RSH-CAM, on the same lattice. The perfect cell's atoms hardly moved. The valence-band top is the perfect cell's highest level, moved by DD-RSH-CAM's step from its k-point to the true top, and the gap of 1.0 eV is DD-RSH-CAM's by our DFT code. DD-RSH-CAM's share of exact exchange falls from 100% at short range to 8% at long range, which is the inverse of the crystal's electronic permittivity, and is half way between at 0.4 Å.", "At each structure's end our DFT code searched for a lower electronic state, with the net spin free. The atoms were held in that search, so it can miss a state that is lower only once they have moved. For the states that count it found none more than 0.03 eV lower.", "With r²SCAN, VASP also relaxed the states that are stable or nearly so in a larger supercell, of 128 atoms whose images lie 15.7 Å apart, and corrected them likewise. That changed their energies by +0.02 eV at +1 and +0.05 eV at 0. In that cell they and the perfect crystal were last relaxed with four k-points in place of one, which by itself changed their energies by up to 0.03 eV, except that a state with a trapped or a widely spread carrier kept one, and takes that change from a state without it. DD-RSH-CAM wasn't run in that cell, and its energies at those charges are given the same changes. Any other charge takes the change of the nearest one that was repeated.", "The defect is neutral at every Fermi level, with no level found in the gap. No positive state was found to be stable in the gap (though the crossing (+1/0) lies only 0.05 eV inside the valence band). No negative state was found to be stable in the gap.", "Counting from the valence-band top, the study from r²SCAN's energies, in HSE06's gap of 1.1 eV, has no level in the gap.", "The defect's own relaxation in DD-RSH-CAM gained 0.01 eV at +4, 0.00 eV at +3, 0.01 eV at +2, 0.01 eV at +1 and 0.00 eV at 0.", "Where Pd has a partly filled d or f shell, its levels are less sure, since its starting structures and spins come from semilocal functionals, and a hybrid too can misplace such a shell. No run was made at a negative charge, since the search stops where PBEsol shows no level of the defect's own for more electrons, so such a state isn't ruled out."]}, "run_times": ["HSE06 single point, with a search for lower states, in our DFT code (54 atoms): 10 s on one H200.", "HSE06 relaxation, with a search for lower states, in our DFT code, 6 runs (54 to 55 atoms): 12 to 25 s each on one H200.", "HSE06 band edges of the host in our DFT code (2 atoms): 5 s on 16 vCPUs (AMD EPYC).", "DD-RSH-CAM single point, with a search for lower states, in our DFT code (54 atoms): 24 s on one H200.", "DD-RSH-CAM relaxation, with a search for lower states, in our DFT code, 5 runs (54 to 55 atoms): 18 to 40 s each on one H200.", "DD-RSH-CAM band edges of the host in our DFT code (2 atoms): 8 s on 16 vCPUs (AMD EPYC).", "DD-RSH-CAM relaxation, with a search for lower states, in our DFT code (55 atoms): 35 s on one H100.", "HSE06 single point of a reference in our DFT code (1 atoms): 12 s on 8 vCPUs (AMD EPYC).", "r²SCAN single point, with a search for lower states, in our DFT code, 2 runs (54 to 55 atoms): 26 to 54 s each on 8 vCPUs (AMD EPYC).", "r²SCAN single point of a reference in our DFT code (1 atoms): 3 s on 8 vCPUs (AMD EPYC)."]}